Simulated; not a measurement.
{"material": "Au₃Cu on AlGaSb₂(001)", "family": "metallic compounds on III–V and II–VI semiconductors", "design": {"semiconductor": "AlGaSb2", "face": "(001)", "contact": "Au3Cu"}, "name": "Au₃Cu on AlGaSb₂(001)", "semiconductor": "AlGaSb2", "semiconductor_face": "(001)", "contact": "Au3Cu", "contact_structure": "relaxed from COD 1510492", "contact_space_group": "Pm-3m", "spin": "none, so any magnetic order is left out", "terminating_element": null, "segregated_element": null, "method": "Periodic cells of alternating semiconductor and contact, each with two interfaces and its own orientation of the contact, which takes the strain. The learned potential PET-MAD chose each cell's endings and arrangement. Our DFT code then relaxed all but the semiconductor's middle in r²SCAN (with that build's own PAW datasets, at 480 eV). That build's own runs of the bulk crystals set its energies and levels against tables of the crystals' lattices, energies of formation and HSE06 band edges. Those tables and the comparison with measurements were made beforehand, with older builds of our DFT code. A barrier joins r²SCAN's Fermi level to the bulk's HSE06 band edges through the electrostatic potential in that middle, with spin–orbit coupling in the valence edge. It and the interface energy are means of the cell's two interfaces. The interface energy is against the bulk semiconductor and the strained contact, whose strain energy is the learned potential's, at the chemical potentials given, which are in the middle of any range that is left free, and against the pure element for any added atoms. That with no reservoir has each cell at the potentials that favour it least, of those that the two crystals allow with the difference between the two mixed elements held as given. A relaxation has settled once its forces are under 0.12 eV/Å and the next step promises under 0.03 eV, or once they are under 0.35 eV/Å and two steps have gained under 0.03 eV.", "check_against_measurements": {"summary": "This method failed its comparison with measurements on such contacts. Against 47 published barriers of cleanly laid contacts on III–V crystals, nearly all pure metals and two on an antimony-covered face, it was 0.30 eV off (root mean square), and 0.19 eV too low on average. The difference between two contacts on one crystal was 0.22 eV off, which is worse than the 0.17 eV of predicting none, though the difference between two semiconductors under one metal did beat that. These compounds, the ordered alloys and interface energies are unchecked. So these values are this method's, and aren't known to be a real contact's.", "properties": {}}, "notes": ["every interface is clean and at 0 K; the search lets the outer 3 to 4 Å of each crystal mix, which for a reactive metal can take up most or all of the contact, as that may be only 11 Å thick", "the search is short and can miss the lowest arrangement, and the barriers have no image lowering or band bending", "the k-mesh is shifted to leave out the zone's centre, so states at a band's very edge aren't sampled; a negative barrier means that the Fermi level lies in the band, and its size is rough", "VASP supplied the band edges' small steps from the k-mesh to the true extrema, and the spin–orbit shift", "the two mixed elements' chemical potentials differ as the energies of formation of AlSb and GaSb do, or as nearly as the contact allows", "AlGaSb₂ is an ordered crystal, which stands for the alloy with equal parts", "a parent compound's calculated gap is 0.2 to 0.4 eV too narrow, so this crystal's is probably narrower than the real alloy's"], "caution": "Some of these results are doubtful; see the notes after them.", "electron_barrier_eV": 0.55, "hole_barrier_eV": 0.29, "hse06_band_gap_eV": 0.85, "interface_energy_J_per_m2": 0.06, "interface_energy_with_no_reservoir_J_per_m2": 0.22, "values_are": "means over the cells", "cells_without_a_result": 0, "barrier_standard_error_eV": 0.14, "barrier_standard_error_is": "from the 0.14 eV by which such a contact's cells usually scatter", "chemical_potentials_against_the_elements_eV": {"Al": -0.3, "Ga": -0.23, "Sb": -0.23, "Au": -0.01, "Cu": -0.05}, "cells": [{"contact_face": "(100)", "contact_strains_percent": [-2.8, -2.8], "area_angstrom2": 76.0, "formula": "Al21Au52Cu15Ga17Sb32", "electron_barrier_eV": 0.55, "hole_barrier_eV": 0.29, "interface_energy_J_per_m2": 0.06, "k_mesh": [4, 4, 1], "largest_force_eV_per_angstrom": 0.044, "relaxation_settled": true, "thickest_mixed_layer_angstrom": 4.2, "contact_atoms": 67, "contact_atoms_over_3.6_angstrom_from_the_semiconductors": 24, "structure_from_the_learned_potential": {"lattice_angstrom": [[8.716, 0.0, 0.0], [0.0, 8.716, 0.0], [-2.784, -0.393, 40.796]], "species": ["Al", "Cu", "Cu", "Cu", "Cu", "Au", "Cu", "Au", "Al", "Au", "Au", "Au", "Au", "Al", "Au", "Al", "Al", "Au", "Au", "Au", "Au", "Ga", "Au", "Sb", "Sb", "Sb", "Sb", "Ga", "Ga", "Ga", "Ga", "Sb", "Sb", "Sb", "Sb", "Al", "Al", "Al", "Al", "Sb", "Sb", "Sb", "Sb", "Ga", "Ga", "Ga", "Ga", "Sb", "Sb", "Sb", "Sb", "Al", "Al", "Al", "Al", "Sb", "Sb", "Sb", "Sb", "Ga", "Ga", "Ga", "Ga", "Sb", "Sb", "Sb", "Sb", "Al", "Al", "Al", "Al", "Sb", "Sb", "Sb", "Sb", "Ga", "Ga", "Ga", "Ga", "Sb", "Sb", "Sb", "Sb", "Al", "Au", "Au", "Au", "Au", "Au", "Au", "Au", "Au", "Au", "Al", "Al", "Au", "Al", "Au", "Au", "Au", "Au", "Au", "Cu", "Cu", "Cu", "Cu", "Cu", "Au", "Au", "Au", "Au", "Au", "Au", "Au", "Au", "Au", "Au", "Cu", "Au", "Cu", "Au", "Cu", "Au", "Cu", "Au", "Cu", "Au", "Au", "Au", "Au", "Au", "Au", "Au", "Au", "Au", "Au", "Au"], "cartesian_positions_angstrom": [[3.548, 8.535, -14.794], [4.34, 2.569, -14.585], [-0.118, 6.856, -14.666], [0.639, 0.65, -14.662], [6.132, 7.641, -14.692], [5.064, 5.174, -14.552], [1.532, 3.386, -14.621], [7.034, 1.928, -14.298], [7.668, 4.372, -14.731], [2.456, 1.485, -13.081], [1.956, 7.412, -13.027], [5.171, 0.376, -12.77], [7.975, 8.419, -12.649], [4.485, 6.667, -12.6], [3.07, 4.555, -12.645], [0.058, 2.397, -12.3], [4.496, 2.665, -11.875], [0.34, 5.027, -12.714], [6.438, 4.271, -12.308], [6.68, 1.807, -10.792], [6.373, 6.948, -10.944], [2.111, 6.184, -10.737], [2.141, 2.7, -10.595], [8.574, 6.524, -9.371], [4.337, 6.492, -9.263], [4.419, 2.146, -9.144], [0.009, 2.159, -9.14], [0.03, -0.089, -7.714], [-0.036, 4.408, -7.715], [4.335, -0.08, -7.685], [4.387, 4.343, -7.675], [6.537, 8.716, -6.152], [6.537, 4.358, -6.152], [2.179, 0.0, -6.152], [2.179, 4.358, -6.152], [6.537, 6.537, -4.608], [6.537, 2.179, -4.608], [2.179, 6.537, -4.608], [2.179, 2.179, -4.608], [8.716, 6.537, -3.064], [0.0, 2.179, -3.064], [4.358, 6.537, -3.064], [4.358, 2.179, -3.064], [0.0, 0.0, -1.532], [0.0, 4.358, -1.532], [4.358, 0.0, -1.532], [4.358, 4.358, -1.532], [6.537, 8.716, 0.0], [6.537, 4.358, 0.0], [2.179, 0.0, 0.0], [2.179, 4.358, 0.0], [6.537, 6.537, 1.544], [6.537, 2.179, 1.544], [2.179, 6.537, 1.544], [2.179, 2.179, 1.544], [8.716, 6.537, 3.088], [0.0, 2.179, 3.088], [4.358, 6.537, 3.088], [4.358, 2.179, 3.088], [0.0, 0.0, 4.62], [0.0, 4.358, 4.62], [4.358, 0.0, 4.62], [4.358, 4.358, 4.62], [6.537, 8.716, 6.152], [6.537, 4.358, 6.152], [2.179, 0.0, 6.152], [2.179, 4.358, 6.152], [6.504, 6.534, 7.694], [6.57, 2.176, 7.685], [2.201, 6.54, 7.697], [2.14, 2.18, 7.704], [4.372, 2.192, 9.172], [8.706, 6.53, 9.191], [4.356, 6.545, 9.286], [8.697, 2.166, 9.292], [4.429, 0.08, 10.768], [0.021, 8.644, 10.801], [4.311, 4.304, 10.781], [-0.026, 4.404, 10.785], [2.25, 8.593, 12.27], [6.576, 0.13, 12.383], [6.485, 4.561, 12.32], [2.134, 4.117, 12.301], [2.519, 6.329, 13.673], [6.008, 6.73, 13.884], [6.959, 2.398, 13.782], [1.748, 1.928, 13.871], [4.647, -0.349, 15.769], [6.665, 4.563, 15.607], [8.416, 0.966, 15.623], [3.991, 5.6, 15.59], [1.254, 6.5, 15.803], [0.676, 3.709, 15.728], [2.229, 0.34, 15.849], [7.519, 7.227, 15.908], [3.415, 2.795, 16.015], [5.836, 2.043, 16.035], [5.884, 6.3, 17.749], [2.367, 4.752, 17.817], [6.648, 0.308, 17.757], [0.738, 8.261, 17.877], [7.586, 3.02, 17.829], [4.978, 3.791, 17.896], [8.469, 5.558, 17.867], [1.515, 2.116, 17.904], [3.274, 7.328, 17.887], [4.024, 1.129, 17.96], [3.257, 2.946, 19.879], [2.392, 0.365, 19.994], [8.479, 1.237, 19.998], [7.61, 7.308, 19.99], [4.975, 8.174, 19.932], [4.126, 5.571, 19.93], [1.507, 6.46, 19.967], [0.639, 3.84, 19.965], [6.736, 4.697, 20.003], [5.846, 2.086, 19.961], [1.492, 2.088, 22.077], [4.121, 1.234, 22.058], [6.733, 0.358, 22.084], [0.606, 8.221, 22.091], [3.265, 7.34, 22.032], [5.895, 6.443, 22.077], [8.481, 5.58, 22.098], [2.385, 4.696, 22.032], [4.987, 3.836, 22.027], [7.605, 2.963, 22.1], [3.218, 2.972, 24.138], [2.402, 0.375, 24.23], [8.469, 1.232, 24.333], [7.62, 7.306, 24.297], [4.995, 8.205, 24.154], [4.128, 5.599, 24.13], [1.497, 6.459, 24.113], [0.585, 3.84, 24.192], [6.745, 4.726, 24.302], [5.869, 2.106, 24.173]]}, "structure_relaxed_in_r2scan": {"lattice_angstrom": [[8.716, 0.0, 0.0], [0.0, 8.716, 0.0], [-2.794, -0.37, 40.786]], "species": ["Al", "Cu", "Cu", "Cu", "Cu", "Au", "Cu", "Au", "Al", "Au", "Au", "Au", "Au", "Al", "Au", "Al", "Al", "Au", "Au", "Au", "Au", "Ga", "Au", "Sb", "Sb", "Sb", "Sb", "Ga", "Ga", "Ga", "Ga", "Sb", "Sb", "Sb", "Sb", "Al", "Al", "Al", "Al", "Sb", "Sb", "Sb", "Sb", "Ga", "Ga", "Ga", "Ga", "Sb", "Sb", "Sb", "Sb", "Al", "Al", "Al", "Al", "Sb", "Sb", "Sb", "Sb", "Ga", "Ga", "Ga", "Ga", "Sb", "Sb", "Sb", "Sb", "Al", "Al", "Al", "Al", "Sb", "Sb", "Sb", "Sb", "Ga", "Ga", "Ga", "Ga", "Sb", "Sb", "Sb", "Sb", "Al", "Au", "Au", "Au", "Au", "Au", "Au", "Au", "Au", "Au", "Al", "Al", "Au", "Al", "Au", "Au", "Au", "Au", "Au", "Cu", "Cu", "Cu", "Cu", "Cu", "Au", "Au", "Au", "Au", "Au", "Au", "Au", "Au", "Au", "Au", "Cu", "Au", "Cu", "Au", "Cu", "Au", "Cu", "Au", "Cu", "Au", "Au", "Au", "Au", "Au", "Au", "Au", "Au", "Au", "Au", "Au"], "cartesian_positions_angstrom": [[3.546, 8.522, -14.746], [4.359, 2.511, -14.598], [-0.136, 6.834, -14.651], [0.656, 0.619, -14.621], [6.128, 7.573, -14.655], [5.056, 5.113, -14.514], [1.518, 3.346, -14.617], [7.083, 1.965, -14.254], [7.66, 4.386, -14.704], [2.484, 1.496, -13.063], [1.924, 7.398, -13.046], [5.186, 0.401, -12.78], [7.973, 8.398, -12.616], [4.468, 6.681, -12.614], [3.087, 4.551, -12.584], [0.108, 2.395, -12.251], [4.513, 2.66, -11.822], [0.355, 4.997, -12.699], [6.434, 4.302, -12.245], [6.73, 1.81, -10.805], [6.338, 6.969, -10.917], [2.061, 6.17, -10.75], [2.173, 2.681, -10.558], [8.549, 6.564, -9.367], [4.278, 6.5, -9.281], [4.463, 2.144, -9.125], [0.024, 2.177, -9.124], [0.025, -0.068, -7.704], [-0.037, 4.431, -7.722], [4.342, -0.082, -7.686], [4.385, 4.36, -7.683], [6.537, 8.716, -6.152], [6.537, 4.358, -6.152], [2.179, 0.0, -6.152], [2.179, 4.358, -6.152], [6.537, 6.537, -4.608], [6.537, 2.179, -4.608], [2.179, 6.537, -4.608], [2.179, 2.179, -4.608], [8.716, 6.537, -3.064], [0.0, 2.179, -3.064], [4.358, 6.537, -3.064], [4.358, 2.179, -3.064], [0.0, 0.0, -1.532], [0.0, 4.358, -1.532], [4.358, 0.0, -1.532], [4.358, 4.358, -1.532], [6.537, 8.716, 0.0], [6.537, 4.358, 0.0], [2.179, 0.0, 0.0], [2.179, 4.358, 0.0], [6.537, 6.537, 1.544], [6.537, 2.179, 1.544], [2.179, 6.537, 1.544], [2.179, 2.179, 1.544], [8.716, 6.537, 3.088], [0.0, 2.179, 3.088], [4.358, 6.537, 3.088], [4.358, 2.179, 3.088], [0.0, 0.0, 4.62], [0.0, 4.358, 4.62], [4.358, 0.0, 4.62], [4.358, 4.358, 4.62], [6.537, 8.716, 6.152], [6.537, 4.358, 6.152], [2.179, 0.0, 6.152], [2.179, 4.358, 6.152], [6.515, 6.533, 7.707], [6.568, 2.176, 7.696], [2.199, 6.545, 7.713], [2.151, 2.179, 7.716], [4.376, 2.192, 9.206], [8.709, 6.53, 9.228], [4.363, 6.546, 9.3], [8.7, 2.163, 9.306], [4.445, 0.071, 10.79], [0.027, 8.655, 10.822], [4.302, 4.313, 10.799], [-0.031, 4.391, 10.808], [2.258, 8.598, 12.268], [6.592, 0.145, 12.404], [6.478, 4.57, 12.324], [2.126, 4.13, 12.327], [2.488, 6.36, 13.679], [6.02, 6.742, 13.878], [6.898, 2.407, 13.791], [1.79, 1.932, 13.876], [4.644, -0.354, 15.734], [6.691, 4.577, 15.565], [8.397, 0.954, 15.564], [4.0, 5.596, 15.567], [1.241, 6.488, 15.798], [0.686, 3.694, 15.725], [2.227, 0.306, 15.812], [7.521, 7.228, 15.884], [3.416, 2.812, 16.001], [5.838, 2.048, 16.055], [5.89, 6.286, 17.722], [2.366, 4.771, 17.826], [6.654, 0.294, 17.762], [0.737, 8.274, 17.863], [7.595, 3.018, 17.812], [4.977, 3.772, 17.9], [8.478, 5.548, 17.865], [1.519, 2.123, 17.898], [3.27, 7.344, 17.912], [4.031, 1.124, 17.923], [3.263, 2.949, 19.854], [2.392, 0.374, 19.972], [8.486, 1.248, 19.998], [7.618, 7.303, 19.966], [4.977, 8.17, 19.921], [4.14, 5.57, 19.924], [1.51, 6.466, 19.992], [0.645, 3.844, 19.968], [6.736, 4.69, 19.991], [5.85, 2.077, 19.955], [1.497, 2.085, 22.088], [4.107, 1.22, 22.066], [6.724, 0.37, 22.054], [0.594, 8.232, 22.097], [3.28, 7.334, 22.013], [5.914, 6.449, 22.077], [8.479, 5.582, 22.111], [2.397, 4.698, 22.032], [4.975, 3.822, 22.022], [7.605, 2.971, 22.108], [3.198, 2.973, 24.145], [2.413, 0.343, 24.256], [8.47, 1.233, 24.344], [7.619, 7.313, 24.298], [5.006, 8.211, 24.172], [4.121, 5.607, 24.131], [1.49, 6.456, 24.131], [0.567, 3.847, 24.204], [6.732, 4.73, 24.31], [5.858, 2.112, 24.174]]}}], "notes_on_the_results": {"notes": ["in its cell the two crystals have mixed, so the interface isn't abrupt: the barrier there is that of the mixed layer found, and not of the contact's own crystal and face, and the interface energy includes the heat of that reaction, as far as this thin cell and short search let it go", "the search could add or remove atoms at the chemical potentials given, as if from a reservoir, and the interface energy includes what that gained; had the two crystals been their only source, with pure elements left over or the alloy's proportions shifted, the same cells would give 0.22 J/m², or less if those elements reacted in turn", "along (001) this ordered alloy is a stack of pure planes, and the search tried only three of each face's four endings, so which parent compound's layer meets the contact, and a surplus of up to a plane, may come from that limit or from only a slight preference"]}, "run_times": ["structure search with the learned potential PET-MAD (137 atoms): 628 s on 16 vCPUs (Intel Xeon).", "r²SCAN relaxation of a contact's cell in our DFT code (137 atoms): 115 s on 16 vCPUs (AMD EPYC).", "r²SCAN single point of a contact's cell in our DFT code (137 atoms): 107 s on 32 vCPUs (AMD EPYC).", "r²SCAN single point of the bulk semiconductor in our DFT code (4 atoms): 7 s on 16 vCPUs (Intel Xeon).", "r²SCAN single points of the bulk references in our DFT code, 6 runs (1 to 4 atoms): 4 to 8 s each on 8 vCPUs (AMD EPYC, Intel Xeon).", "r²SCAN single points of the bulk references in our DFT code (1 atoms): 5 s on 16 vCPUs (AMD EPYC)."]}